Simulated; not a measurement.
{"formula": "La3Ni2Ge4", "space_group": "C2/m", "property": "Bader charges", "method": {"name": "r²SCAN, with Bader's analysis of the density", "program": "our DFT code", "known_error": "In our tests on over 100 crystals, our DFT code's and VASP's mean charges of an element differed by 0.01 e in the median, and by about 0.3 e at most, in perchlorates, where our DFT code's match a calculation with all the electrons."}, "notes": ["Sites are numbered by element in the order of the structure's list, and are given only where an element's atoms differ by 0.05 e or more.", "A Bader charge is not an oxidation state: in a salt it's usually smaller, and in an alloy it also counts how the atoms share the space.", "Our own script averages the atoms' charges, and gives any maximum of the density on a bond between two like atoms of a non-metal or metalloid to those atoms.", "Electrons between the atoms, as in an electride, count as an atom's unless the density has a maximum there."], "values": {"mean_charges_e": {"La": 1.54, "Ni": -0.6, "Ge": -0.85}, "charges_of_unlike_sites_e": {"Ge1": -0.88, "Ge2": -0.82}, "mean_basin_volumes_Å3": {"La": 22.6, "Ni": 18.1, "Ge": 23.7}}, "structure": {"cell": {"a": 11.349, "b": 4.204, "c": 8.423, "beta": 98.76}, "sites": [["La", "2a", 0, 0, 0], ["La", "4i", 0.3391, 0, 0.3395], ["Ni", "4i", 0.394, 0, 0.7203], ["Ge", "4i", 0.0598, 0, 0.3792], ["Ge", "4i", 0.2798, 0, 0.9265]], "relaxed_in": "r²SCAN", "starting_structure": "a calculated one from the Alexandria database"}, "ground_state": {"method": "r²SCAN", "program": "our DFT code", "energy_above_hull_meV_per_atom": 0, "magnetic_order": "none"}, "run_times": {"this_property": ["Our DFT code, r²SCAN single point with Bader charges (9 atoms, 480 k-points): 21 s on 16 vCPUs (AMD EPYC)."]}}